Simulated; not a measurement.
{"subject": "Diffusion of one Sb adatom at a B step (with a triangular microfacet) of Ru(0001)", "series": ["Adatoms at a B step (with a triangular microfacet) of Ru(0001), in which the adatom changes", "Sb adatoms at a B step (with a triangular microfacet) of metals' close-packed faces, in which the substrate's metal changes"], "substrate": "The cell has Ru₁₀₈ and one adatom, in 8.07 × 19.12 Å at 90°, and is 24.6 Å high. It was cut from the hcp crystal (a = 2.691 Å in PBEsol, and r²SCAN+rVV10's c/a of 1.577), with close-packed rows along x, and its lowest 54 atoms are held. The slab is the vicinal (1 0 -1 8) face, whose straight steps have no kinks and lie only four or five rows apart. The clean slab was relaxed in each semilocal method, also from one random shake, which found nothing lower by over 0.02 eV. No other reconstruction was tried, whatever the real face does.", "method": {"PBEsol": "Plane-wave PAW in the DFT code, with a cutoff of 420 eV (the middle of a smooth one), 4 × 2 k-points shifted off Γ, Gaussian smearing of 0.15 eV extrapolated to zero, and a dipole correction. Sites and saddles were run without spin, unless a test of each found a lower magnetic state. Each site and saddle is converged to 0.03 eV/Å on DFT's own forces, and each saddle's DFT curvature along its path is negative or nearly zero, unless a doubt says otherwise. Forces had an SCF tolerance of 1e-6 eV an atom, which is looser than the default. Each energy had the default, and the program's search for lower electronic states. In a magnetic slab that search keeps the order of the slab's moments.", "r²SCAN+rVV10": "Converged in the same way at its own lattice constant (+0.2%), with a cutoff of 450 eV. Its points began at PBEsol's, and it had no search of its own for other sites or paths.", "RPBE": "Converged in the same way at its own lattice constant (+1.6%), with a cutoff of 420 eV. Its points began at PBEsol's, and it had no search of its own for other sites or paths.", "search": "The learned potential PET-MAD-S v1.6.0 and then PET-OMAD-S v1.0.0, corrected to this case's 34 PBEsol points, proposed the structures. From 17 unlike places it found 9 sites and traced 5 paths between sites, and 3 exchanges with one surface atom, of which DFT followed the lowest if it came within about 0.6 eV of the hops. Every energy here is DFT's, but which sites a saddle joins, and the stability of each point in other directions, rest on that corrected potential.", "left_out": "The energies have no zero-point or thermal part, and no spin–orbit coupling. The cell is neutral, and the surface has no defects but those named."}, "known_errors": ["Against 5 measured barriers along steps, r²SCAN+rVV10's median error is 35% (0.27 eV), and against 10 measured Ehrlich–Schwoebel barriers it is 0.15 eV (120% of their mean size), with 0.68 eV the worst. PBEsol's are 39% and 136%, and RPBE's 30% and 98%. Always guessing the median measured value would err by 18% and 0.05 eV (44%), so both miss our marks. It was noticed afterwards that one measured descent probably counts from a trap at the step's brink. Counted so, r²SCAN+rVV10's median error falls to 0.10 eV (85%), which still misses. Real steps have kinks, at which descent can be easier. On flat faces, mostly of metals, r²SCAN+rVV10's barriers have a median error of 26% against 87 measurements, which misses our mark of 20%.", "Against 26 measured adsorption energies of metal atoms, nearly all on metals, r²SCAN+rVV10's median error is 26% (0.53 eV; always guessing the measured median gives 15%), and it binds too strongly in 21. That misses our mark of 10%.", "A harder search from other starts, begun on another potential, was made for 7 random cases of this sort (1 slower one had not ended, and may do worse). It changed none of 27 barriers by over 0.03 eV, and 1 more had a value in only one of the searches. Rearranged structures are only met by chance, and it met one over 0.1 eV below the usual search's lowest in none of those cases.", "In 4 random cases at steps, one more layer with a finer k-mesh and more vacuum changed barriers by a mean of 0.02 eV (4% of their mean size) and at most 0.05 eV, and adsorption energies by a mean of 0.01 eV (1% or less of their mean size) and at most 0.01 eV. It changed one case's Ehrlich–Schwoebel barriers by more, from +0.09 to -0.06 eV by a hop, and from -0.07 to -0.16 by exchange. Wider terraces weren't tried. "], "meanings": "An adsorption energy is from the clean slab and the free atom, and is negative where the atom binds. The terrace's hop runs along the step, between the first and second rows behind the edge's own. A barrier for descending counts from the lowest site at the brink, or from the terrace's if the brink has none. An Ehrlich–Schwoebel barrier is the descent's saddle less that of the terrace's hop. In an exchange the adatom takes the place of an atom of the edge, and pushes it out to the step's foot. Exchange on the terrace and along the foot isn't covered, though on some (100) faces it is the terrace's easier move.", "doubts": ["Some of these results are doubtful; see the notes after them."], "energies_eV": {"barrier for hopping on the terrace": {"RPBE": 0.214}, "barrier for hopping along the step's foot": {"PBEsol": 0.525, "r²SCAN+rVV10": 0.513, "RPBE": 0.449}, "barrier for descending by a hop": {"PBEsol": 0.69, "r²SCAN+rVV10": 0.665, "RPBE": 0.609}, "Ehrlich–Schwoebel barrier, by a hop": {"PBEsol": 0.533, "r²SCAN+rVV10": 0.513, "RPBE": 0.437}, "barrier for descending by exchange": {"PBEsol": 0.995, "r²SCAN+rVV10": 0.835, "RPBE": 0.928}, "Ehrlich–Schwoebel barrier, by exchange": {"PBEsol": 0.838, "r²SCAN+rVV10": 0.684, "RPBE": 0.756}, "energy at the step's foot, from the terrace": {"PBEsol": -0.679, "r²SCAN+rVV10": -0.619, "RPBE": -0.493}, "adsorption energy at the step's foot": {"PBEsol": -5.593, "r²SCAN+rVV10": -5.341, "RPBE": -4.428}}, "agreement_between_methods": ["The barrier for hopping along the step's foot spans 0.076 eV among these 3 methods, or 15% of their mean size.", "The adsorption energy at the step's foot spans 1.165 eV among these 3 methods, or 23% of their mean size.", "Of descent by a hop and descent by exchange, descent by a hop is lower in PBEsol, r²SCAN+rVV10 and RPBE.", "They agree on the sign of each energy that more than one of them gives."], "rates_per_second": {"about": "At 25, 100, 250 and 400 °C, for crossing one copy of that saddle from the site that its barrier counts from, by transition-state theory with no tunnelling or recrossing. Every method takes PBEsol's prefactors, which treat the adatom alone, on a held slab, as a quantum harmonic oscillator. The prefactors haven't been checked against measurements, and an error of 0.1 eV in a barrier changes a rate 49-fold at 25 °C and 5.6-fold at 400 °C.", "hopping on the terrace": {"prefactor": "1.8e12, 1.8e12, 1.8e12, 1.8e12 (from vibrations of 2.3, 2.4 and 5.2 THz at the site, and 2.9 and 5.3 THz across the saddle)", "PBEsol": "2.3e8, 1.4e9, 1.1e10, 3.4e10", "r²SCAN+rVV10": "1.2e8, 8.2e8, 7.5e9, 2.5e10", "RPBE": "4.4e8, 2.4e9, 1.6e10, 4.6e10", "fastest_over_slowest": "3.8, 2.9, 2.1, 1.8"}, "hopping along the step's foot": {"prefactor": "1.6e12, 1.6e12, 1.6e12, 1.6e12 (from vibrations of 2.2, 3.3 and 4.3 THz at the site, and 4.2 and 4.7 THz across the saddle)", "PBEsol": "2.1e3, 1.3e5, 1.4e7, 1.9e8", "r²SCAN+rVV10": "3.4e3, 1.9e5, 1.8e7, 2.3e8", "RPBE": "4.1e4, 1.4e6, 7.5e7, 6.9e8", "fastest_over_slowest": "19, 11, 5.4, 3.7"}, "descending by a hop": {"prefactor": "1.6e12, 1.6e12, 1.6e12, 1.6e12 (from vibrations of 2.1, 2.4 and 5.4 THz at the site, and 3.2 and 5.2 THz across the saddle)", "PBEsol": "3.5e0, 7.7e2, 3.6e5, 1.1e7", "r²SCAN+rVV10": "9.2e0, 1.7e3, 6.3e5, 1.7e7", "RPBE": "8.1e1, 9.5e3, 2.2e6, 4.4e7", "fastest_over_slowest": "23, 12, 6, 4"}, "descending by exchange": {"prefactor": "1.8e12, 1.8e12, 1.8e12, 1.8e12 (assumed to be that for hopping on the terrace, so these rates may be tenfold off or more)", "PBEsol": "2.8e-5, 6.7e-2, 4.8e2, 6.5e4", "r²SCAN+rVV10": "1.4e-2, 9.7e0, 1.7e4, 1.0e6", "RPBE": "3.8e-4, 5.4e-1, 2.1e3, 2.1e5", "fastest_over_slowest": "5.1e2, 1.4e2, 35, 16"}}, "sites_and_saddles_in_PBEsol": {"terrace site": {"nearest_neighbours_A": "2 Ru at 2.62, 1 Ru at 2.65", "distance_beyond_the_edge's_row_A": -3.79, "height_over_the_edge's_row_A": 2.12, "most_displaced_atom_of_the_slab": "Ru, by 0.09 Å", "adatom's_Bader_charge_e": 0.21, "adatom's_Hirshfeld_moment_muB": 0.0, "change_in_the_work_function_eV": -0.09, "atoms_around_the_adatom_A": "Sb 0.00 0.00 0.00; Ru 1.40 -0.33 -2.19; Ru -1.40 -0.33 -2.19; Ru 0.00 2.08 -1.64; Ru 0.00 -2.57 -2.72; Ru -2.70 2.02 -1.70; Ru 2.70 2.02 -1.70; Ru 0.00 0.94 -4.03"}, "saddle on the terrace": {"nearest_neighbours_A": "1 Ru at 2.56, 1 Ru at 2.58, 1 Ru at 3.04", "distance_beyond_the_edge's_row_A": -3.34, "height_over_the_edge's_row_A": 2.17, "most_displaced_atom_of_the_slab": "Ru, by 0.06 Å", "adatom's_Bader_charge_e": 0.2, "adatom's_Hirshfeld_moment_muB": 0.0, "change_in_the_work_function_eV": -0.1, "adatom's_rough_share_of_the_motion_along_the_path": 0.97, "atoms_around_the_adatom_A": "Sb 0.00 0.00 0.00; Ru -0.61 -0.75 -2.37; Ru 0.80 1.64 -1.83; Ru -1.88 1.56 -1.82; Ru 2.12 -0.73 -2.32; Ru -0.57 3.77 -1.38; Ru -3.28 -0.73 -2.36"}, "site at the brink": {"energy_over_the_terrace_site_eV": 0.073, "nearest_neighbours_A": "1 Ru at 2.61, 2 Ru at 2.64", "distance_beyond_the_edge's_row_A": -0.72, "height_over_the_edge's_row_A": 2.16, "most_displaced_atom_of_the_slab": "Ru, by 0.03 Å", "adatom's_Bader_charge_e": 0.17, "adatom's_Hirshfeld_moment_muB": 0.0, "change_in_the_work_function_eV": 0.01, "atoms_around_the_adatom_A": "Sb 0.00 0.00 0.00; Ru 0.00 -1.00 -2.41; Ru 1.36 1.20 -1.93; Ru -1.36 1.20 -1.93; Ru 2.71 -0.99 -2.42; Ru -2.71 -0.99 -2.42"}, "saddle of the descent by a hop": {"energy_over_the_terrace_site_eV": 0.763, "nearest_neighbours_A": "2 Ru at 2.52", "distance_beyond_the_edge's_row_A": 1.26, "height_over_the_edge's_row_A": 1.67, "most_displaced_atom_of_the_slab": "Ru, by 0.14 Å", "adatom's_Bader_charge_e": 0.16, "adatom's_Hirshfeld_moment_muB": 0.0, "change_in_the_work_function_eV": 0.01, "adatom's_rough_share_of_the_motion_along_the_path": 0.99, "atoms_around_the_adatom_A": "Sb 0.00 0.00 0.00; Ru -1.48 -0.82 -1.87; Ru 1.48 -0.82 -1.87; Ru 0.00 0.49 -3.67; Ru 0.00 -3.03 -2.38; Ru -1.35 2.73 -3.23; Ru 1.35 2.73 -3.23"}, "saddle of the descent by exchange": {"energy_over_the_terrace_site_eV": 1.069, "nearest_neighbours_A": "1 Ru at 2.56, 1 Ru at 2.61, 1 Ru at 2.67, 1 Ru at 2.99", "distance_beyond_the_edge's_row_A": -0.56, "height_over_the_edge's_row_A": 1.44, "most_displaced_atom_of_the_slab": "Ru, by 1.52 Å, with its neighbours 1 Ru at 2.39, 1 Sb at 2.56, 1 Ru at 2.56, 1 Ru at 2.67, 1 Ru at 2.76 Å", "adatom's_Bader_charge_e": 0.15, "adatom's_Hirshfeld_moment_muB": 0.0, "change_in_the_work_function_eV": -0.06, "adatom's_rough_share_of_the_motion_along_the_path": 0.23, "atoms_around_the_adatom_A": "Sb 0.00 0.00 0.00; Ru -0.36 2.34 -0.97; Ru 1.35 -1.39 -1.75; Ru -1.51 -1.36 -1.74; Ru 2.57 0.89 -1.24; Ru -2.73 0.96 -1.27; Ru -0.09 -0.07 -3.60; Ru 1.21 2.23 -2.99; Ru -1.45 2.22 -3.09"}, "site at the step's foot": {"energy_over_the_terrace_site_eV": -0.679, "nearest_neighbours_A": "1 Ru at 2.70, 2 Ru at 2.74, 2 Ru at 2.77", "distance_beyond_the_edge's_row_A": 2.4, "height_over_the_edge's_row_A": 0.17, "most_displaced_atom_of_the_slab": "Ru, by 0.08 Å", "adatom's_Bader_charge_e": 0.15, "adatom's_Hirshfeld_moment_muB": 0.0, "change_in_the_work_function_eV": 0.0, "atoms_around_the_adatom_A": "Sb 0.00 0.00 0.00; Ru 0.00 -1.00 -2.50; Ru 1.37 1.30 -1.99; Ru -1.37 1.30 -1.99; Ru 1.36 -2.32 -0.66; Ru -1.36 -2.32 -0.66; Ru 2.70 -0.96 -2.45; Ru -2.70 -0.96 -2.45; Ru 0.00 3.62 -1.51"}, "saddle along the step's foot": {"energy_over_the_terrace_site_eV": -0.154, "nearest_neighbours_A": "2 Ru at 2.54, 2 Ru at 2.98", "distance_beyond_the_edge's_row_A": 2.38, "height_over_the_edge's_row_A": 0.26, "most_displaced_atom_of_the_slab": "Ru, by 0.20 Å", "adatom's_Bader_charge_e": 0.25, "adatom's_Hirshfeld_moment_muB": 0.0, "change_in_the_work_function_eV": -0.03, "adatom's_rough_share_of_the_motion_along_the_path": 0.96, "atoms_around_the_adatom_A": "Sb 0.00 0.00 0.00; Ru 0.00 1.39 -2.12; Ru 0.00 -2.44 -0.70; Ru -1.34 -0.92 -2.49; Ru 1.34 -0.92 -2.49; Ru -2.70 -2.30 -0.76; Ru 2.70 -2.30 -0.76; Ru -2.71 1.33 -2.09; Ru 2.71 1.33 -2.09"}}, "clean_surface": {"work_function_eV": {"PBEsol": 4.85, "r²SCAN+rVV10": 4.81, "RPBE": 4.54}, "largest_Hirshfeld_moment_of_an_atom_muB": {"PBEsol": 0.0, "r²SCAN+rVV10": 0.88, "RPBE": 0.0}}, "free_atom": {"moment_muB": {"PBEsol": 3.0, "r²SCAN+rVV10": 3.0, "RPBE": 3.0}}, "notes_on_the_results": {"doubts": ["For the saddle of the descent by exchange and saddle along the step's foot, the program warned in r²SCAN+rVV10 that it couldn't confirm the electronic state as the lowest.", "The clean slab is magnetic in r²SCAN+rVV10 (up to 0.88 μB on an atom), but not in PBEsol and RPBE. That magnetism may be an error of the functional, which its values then carry."]}, "run_times": ["r²SCAN+rVV10 relaxation of a bulk metal in the DFT code (2 atoms): 12 s on 8 vCPUs (AMD EPYC).", "r²SCAN+rVV10 relaxation of a clean slab (108 atoms): 201 s on one H100.", "PBEsol relaxation of a bulk metal in the DFT code (2 atoms): 8 s on 8 vCPUs (AMD EPYC).", "PBEsol relaxation of a clean slab, 2 runs (108 atoms): 13 to 35 s each on one H100.", "search for sites and paths on the learned potential PET-MAD-S v1.6.0 (109 atoms): 358 s on 8 vCPUs (AMD EPYC).", "PBEsol single points that steer the search in the DFT code, 3 runs (109 atoms): 20 to 22 s each on one H100.", "search for sites and paths on the learned potential PET-OMAD-S v1.0.0, corrected to the DFT points so far, 2 runs (109 atoms): 338 to 351 s each on 8 vCPUs (AMD EPYC).", "PBEsol points that settle a minimum, and its search for lower states, in the DFT code, 3 runs (109 atoms): 35 to 42 s each on one H100.", "PBEsol points that settle a saddle, and its search for lower states, in the DFT code, 4 runs (109 atoms): 42 to 57 s each on one H100.", "PBEsol single point of a clean slab, with the search for lower states, in the DFT code (108 atoms): 27 s on one H100.", "PBEsol states of a free atom in the DFT code (1 atoms): 12 s on 8 vCPUs (AMD EPYC).", "PBEsol single points for the adatom's vibrations in the DFT code, 6 runs (109 atoms): 24 to 36 s each on one H100.", "r²SCAN+rVV10 single point of a clean slab, with the search for lower states, in the DFT code (108 atoms): 150 s on one H100.", "r²SCAN+rVV10 states of a free atom in the DFT code (1 atoms): 40 s on 8 vCPUs (AMD EPYC).", "r²SCAN+rVV10 points that settle a minimum, and its search for lower states, in the DFT code, 3 runs (109 atoms): 156 to 226 s each on one H100.", "r²SCAN+rVV10 points that settle a saddle, and its search for lower states, in the DFT code, 4 runs (109 atoms): 119 to 291 s each on one H100.", "RPBE relaxation of a bulk metal in the DFT code (2 atoms): 8 s on 8 vCPUs (AMD EPYC).", "RPBE relaxation of a clean slab, 2 runs (108 atoms): 15 to 30 s each on one H100.", "RPBE single point of a clean slab, with the search for lower states, in the DFT code (108 atoms): 28 s on one H100.", "RPBE states of a free atom in the DFT code (1 atoms): 14 s on 8 vCPUs (AMD EPYC).", "RPBE points that settle a minimum, and its search for lower states, in the DFT code, 3 runs (109 atoms): 32 to 37 s each on one H100.", "RPBE points that settle a saddle, and its search for lower states, in the DFT code, 4 runs (109 atoms): 38 to 95 s each on one H100."]}